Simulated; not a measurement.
{"formula": "ScTaV2O6", "space_group": "R3", "property": "surface energy and band edges", "of": {"face": "(1 0 -1 1)", "terminations": ["O, with V at 0.32 Å, O at 0.74 Å and O at 1.21 Å beneath it as cut", "Sc, with O at 0.46 Å beneath it as cut"]}, "method": {"name": "r²SCAN+U (U = 1 eV on V) on a slab", "program": "dft"}, "notes": ["The cut breaks 11.5 Sc–O (2.04 to 2.23 Å) and 11.5 V–O (2.10 to 2.15 Å) bonds per nm², for the two new faces together.", "The slab's two sides differ, so its energy and stress are their means, and any pair of numbers is in the order of the terminations.", "With a U, the d or f electrons at a face may have several states, and no other was sought.", "The slab is bare and stoichiometric. A learned potential (PET-OMat) chose its cut.", "The values leave out spin–orbit coupling.", "The remaining notes are on the crystal's structure and ground state.", "In our tests on oxides, the gap in r²SCAN with a U missed measured ones by 0.5 eV on average, and was about as often too wide as too narrow.", "r²SCAN+U can choose the wrong magnetic order, or give one to a crystal that really has none."], "caution": "Some of these results are doubtful; see the notes after them.", "values": {"mean_surface_energy_J_per_m2": null, "ionisation_energy_eV": null, "electron_affinity_eV": null}, "structure": {"cell": {"a": 5.225, "c": 14.32}, "sites": [["Sc", "3a", 0, 0, 0], ["Ta", "3a", 0, 0, 0.4961], ["V", "3a", 0, 0, 0.2979], ["V", "3a", 0, 0, 0.7978], ["O", "9b", 0.0304, 0.6892, 0.5613], ["O", "9b", 0.0417, 0.3651, 0.0658]], "relaxed_in": "r²SCAN+U (U = 1 eV on V)", "starting_structure": "a calculated one from the Alexandria database", "slab": {"atoms": 50, "thickness_A": 21.6, "surface_cell": {"a": 5.22, "b": 5.65, "gamma": 117.6}}}, "ground_state": {"method": "r²SCAN+U", "program": "dft", "energy_above_hull_meV_per_atom": 6, "magnetic_order": "ferrimagnetic"}, "notes_on_the_results": {"notes": ["As cut, the slab has an electric field inside, from a polar cut or from charge that passes between its sides, and it wasn't relaxed. Another termination of this face needn't have one. Such a field tilts a slab's levels, and makes its energy depend on its thickness. So its figures are unreliable, and none is given as a value.", "The remaining notes are on the crystal's structure and ground state.", "The lowest calculated mixture of competing phases rests on the fitted energy of V, with which that metal's compounds are usually off by 0.1 eV for each of its atoms, and seldom by over 0.3. Alloys and other metal-rich compounds of V are left out in r²SCAN+U, and one of them might lower the mixture.", "Its opposed V moments are equal, as in an antiferromagnet, and it counts as ferrimagnetic only because no symmetry relates their sites."], "on_the_method": {"known_error": "None applies, since it gives no value."}}, "run_times": {"this_property": ["The learned potential PET-OMat, first guess at the structure, which DFT may not use (10 atoms): 9 s on 4 vCPUs (Intel Xeon).", "The learned potential PET-OMat, screening and relaxations of candidate slabs, 4 runs (at most 96 atoms): from 69 s (1 face) to 4.2 min (14 faces) on 16 vCPUs, summing to 9.3 min.", "r²SCAN+U single point, 23 runs (spin-polarised): from 26 s (20 atoms, 63 k-points) to 20 min (60 atoms, 88 k-points, cell with vacuum) on 16 vCPUs, summing to 1.8 h.", "r²SCAN+U single point, 4 runs (10 atoms, spin-polarised): from 33 s to 48 s (both of those: 96 k-points) on 4 vCPUs (Intel Xeon), summing to 2.5 min.", "r²SCAN+U single point, 2 runs (100 atoms, 64 k-points, spin-polarised, cell with vacuum): 18 to 25 min each on 32 vCPUs (Intel Xeon).", "r²SCAN+U relaxation in a fixed cell, 6 runs (spin-polarised, cell with vacuum): from 52 s (30 atoms, 49 k-points, 5 steps) to 26 min (100 atoms, 25 k-points, 5 steps) on 16 vCPUs, summing to 43 min.", "r²SCAN+U single point with band energies (50 atoms, 121 k-points, bands at 14 k-points, spin-polarised, cell with vacuum): 2.9 min on 16 vCPUs (Intel Xeon).", "r²SCAN+U single point with band energies (10 atoms, 4×4×4 k-mesh, bands at 1 k-point, spin-polarised): 15 s on 4 vCPUs (Intel Xeon).", "r²SCAN+U single point with band energies (100 atoms, 64 k-points, bands at 20 k-points, spin-polarised, cell with vacuum): 21 min on 32 vCPUs (Intel Xeon).", "HSE06 single point with band energies (10 atoms, 4×4×4 k-mesh, bands at 4 k-points, spin-polarised): 36 s on 16 vCPUs (AMD EPYC).", "HSE06 single point (30 atoms, 16 k-points, spin-polarised, cell with vacuum): 52 min on 16 vCPUs (Intel Xeon).", "HSE06 single point (60 atoms, 9 k-points, spin-polarised, cell with vacuum): 25 min on 16 vCPUs (Intel Xeon).", "Together these used 99 vCPU-hours.", "These runs were for 6 cuts of its faces together."]}}